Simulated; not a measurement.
{"material": "amorphous Dy₀.₈Zr₀.₂O₁.₆ on 4H-SiC", "family": "amorphous insulators on GaN and silicon carbide", "design": {"channel": "4H-SiC", "host": "Dy", "guest": "Zr", "share": 0.2, "nitrogen": 0}, "what": "one periodic stack of partly crystallised Dy₀.₈Zr₀.₂O₁.₆ and 4H-SiC(0001), with two interfaces", "formula": "Dy28Zr7C120H24O68Si120", "method": "Quenched from the melt with the learned potential PET-MAD, and partly relaxed in r²SCAN (our DFT code) with the channel's inner planes held. The barriers use this stack's line-up, HSE06 edges for the channel, and dielectric-dependent PBE0 edges for the vibrating glass. The channel is two mirrored halves, whose backs are capped with hydrogen and face each other across a gap.", "check_against_measurements": {"summary": "Barriers for holes were compared with 18 photoemission values from three groups, mostly of simple oxides on GaN. A change of insulator within one group's values was 0.63 eV off, against 1.03 eV for predicting no change, but among the metal oxides alone it was hardly better than predicting no change. Barriers for electrons failed the same check (1.6 eV off, no better than no change), and oxynitrides, the interface's own dipole and the other properties are unchecked.", "properties": {"barrier for holes": {"bar": "missed, with an error in a change of 0.63 eV, where 0.5 was allowed and predicting no change gives 1.03", "least_change_taken_as_resolved": "0.65 eV"}}, "failed": {"barrier for electrons": "an error in a change of 1.63 eV, against a bar of 0.50 and 1.60 for predicting no change"}}, "known_limit": "Against 12 measured cases on GaN and SiC, ten of this method's conduction edges were within about 0.8 eV, as often high as low. MgO's was about 3 eV too low, and that of an oxide of Al and Ti 1.5 eV too high. So a change in the barrier for electrons between insulators was no better than predicting none. Where our DFT code holds a lanthanide's 4f shell in the core, it uses pslibrary's PAW files with an added f projector. That projector was set by agreement with VASP, so a repeat in VASP isn't wholly independent.", "caveats": ["The learned potential treated Dy as Y. DFT has Dy with its 4f shell in the core, so the edges leave out any 4f levels.", "By our own rule, a cell is partly crystallised if its cations' strongest Bragg peak is over half a perfect crystal's. Glassy ones have 0.15 to 0.4 of it, and some lie between.", "The hybrid's gaps of these glasses can miss those of real films by about 2 eV either way. Silica's is 9.9 eV against a measured 8.9 (Afanas'ev and Stesmans, 2000), and MgO's barriers on GaN are 2.3 eV for holes and 0.1 for electrons, against a measured 1.2 and 2.8 (Supardan and colleagues, 2019)."], "caution": "Some of these results are doubtful; see the notes after them.", "quench_ps": 13.8, "partly_crystallised": true, "strongest_bragg_peak_of_the_cations": 0.608, "barriers_ev": {"electrons": -0.286, "holes": 3.014}, "r2scan_gap_at_one_k_point_ev": 1.707, "largest_force_left_ev_angstrom": 0.305, "structure_from_learned_potential": {"lattice_angstrom": [[9.228, 5.328, 0.0], [-9.228, 5.328, 0.0], [0.0, 0.0, 45.164]], "sites_fractional": [["Si", 0.9995, 0.4999, 0.6077], ["Si", 0.1636, 0.8337, 0.6071], ["Si", 0.998, 0.0034, 0.6072], ["Si", 0.174, 0.3398, 0.6068], ["Si", 0.3304, 0.6732, 0.6076], ["Si", 0.3288, 0.1641, 0.6068], ["Si", 0.5001, 0.5038, 0.6068], ["Si", 0.6636, 0.8323, 0.6081], ["Si", 0.4981, 0.0009, 0.6074], ["Si", 0.6657, 0.3366, 0.6069], ["Si", 0.833, 0.6683, 0.6073], ["Si", 0.8289, 0.1654, 0.6056], ["C", 0.1636, 0.6675, 0.5929], ["C", 0.3317, 0.9989, 0.5929], ["C", 0.1652, 0.1683, 0.5928], ["C", 0.3358, 0.5075, 0.593], ["C", 0.5001, 0.836, 0.5934], ["C", 0.4979, 0.3346, 0.5934], ["C", 0.667, 0.6684, 0.5932], ["C", 0.8295, 0.9985, 0.5929], ["C", 0.6636, 0.1686, 0.593], ["C", 0.8329, 0.5015, 0.5932], ["C", 0.9985, 0.8359, 0.5935], ["C", 0.0006, 0.3329, 0.5935], ["Si", 0.1661, 0.6667, 0.5513], ["Si", 0.333, 0.9995, 0.5512], ["Si", 0.1662, 0.1667, 0.5512], ["Si", 0.3338, 0.5016, 0.5512], ["Si", 0.5001, 0.8337, 0.5515], ["Si", 0.4996, 0.3336, 0.5513], ["Si", 0.6667, 0.6671, 0.5513], ["Si", 0.8325, 0.9993, 0.5512], ["Si", 0.6658, 0.1669, 0.5511], ["Si", 0.8332, 0.5003, 0.5513], ["Si", 0.9998, 0.8338, 0.5514], ["Si", 0.0003, 0.3333, 0.5514], ["C", 0.1667, 0.5, 0.5372], ["C", 0.3333, 0.8333, 0.5372], ["C", 0.1667, 1.0, 0.5372], ["C", 0.3333, 0.3333, 0.5372], ["C", 0.5, 0.6667, 0.5372], ["C", 0.5, 0.1667, 0.5372], ["C", 0.6667, 0.5, 0.5372], ["C", 0.8333, 0.8333, 0.5372], ["C", 0.6667, 1.0, 0.5372], ["C", 0.8333, 0.3333, 0.5372], ["C", 0.0, 0.6667, 0.5372], ["C", 0.0, 0.1667, 0.5372], ["Si", 0.1667, 0.5, 0.4953], ["Si", 0.3333, 0.8333, 0.4953], ["Si", 0.1667, 1.0, 0.4953], ["Si", 0.3333, 0.3333, 0.4953], ["Si", 0.5, 0.6667, 0.4953], ["Si", 0.5, 0.1667, 0.4953], ["Si", 0.6667, 0.5, 0.4953], ["Si", 0.8333, 0.8333, 0.4953], ["Si", 0.6667, 1.0, 0.4953], ["Si", 0.8333, 0.3333, 0.4953], ["Si", 0.0, 0.6667, 0.4953], ["Si", 0.0, 0.1667, 0.4953], ["C", 0.1667, 0.6667, 0.4813], ["C", 0.3333, 0.0, 0.4813], ["C", 0.1667, 0.1667, 0.4813], ["C", 0.3333, 0.5, 0.4813], ["C", 0.5, 0.8333, 0.4813], ["C", 0.5, 0.3333, 0.4813], ["C", 0.6667, 0.6667, 0.4813], ["C", 0.8333, 0.0, 0.4813], ["C", 0.6667, 0.1667, 0.4813], ["C", 0.8333, 0.5, 0.4813], ["C", 0.0, 0.8333, 0.4813], ["C", 0.0, 0.3333, 0.4813], ["Si", 0.1667, 0.6667, 0.4395], ["Si", 0.3333, 0.0, 0.4395], ["Si", 0.1667, 0.1667, 0.4395], ["Si", 0.3333, 0.5, 0.4395], ["Si", 0.5, 0.8333, 0.4395], ["Si", 0.5, 0.3333, 0.4395], ["Si", 0.6667, 0.6667, 0.4395], ["Si", 0.8333, 0.0, 0.4395], ["Si", 0.6667, 0.1667, 0.4395], ["Si", 0.8333, 0.5, 0.4395], ["Si", 0.0, 0.8333, 0.4395], ["Si", 0.0, 0.3333, 0.4395], ["C", 1.0, 0.5, 0.4257], ["C", 0.1667, 0.8333, 0.4257], ["C", 0.0, 0.0, 0.4257], ["C", 0.1667, 0.3333, 0.4257], ["C", 0.3333, 0.6667, 0.4257], ["C", 0.3333, 0.1667, 0.4257], ["C", 0.5, 0.5, 0.4257], ["C", 0.6667, 0.8333, 0.4257], ["C", 0.5, 1.0, 0.4257], ["C", 0.6667, 0.3333, 0.4257], ["C", 0.8333, 0.6667, 0.4257], ["C", 0.8333, 0.1667, 0.4257], ["Si", 1.0, 0.5, 0.3838], ["Si", 0.1667, 0.8333, 0.3838], ["Si", 0.0, 0.0, 0.3838], ["Si", 0.1667, 0.3333, 0.3838], ["Si", 0.3333, 0.6667, 0.3838], ["Si", 0.3333, 0.1667, 0.3838], ["Si", 0.5, 0.5, 0.3838], ["Si", 0.6667, 0.8333, 0.3838], ["Si", 0.5, 1.0, 0.3838], ["Si", 0.6667, 0.3333, 0.3838], ["Si", 0.8333, 0.6667, 0.3838], ["Si", 0.8333, 0.1667, 0.3838], ["C", 0.1667, 0.6667, 0.3698], ["C", 0.3333, 0.0, 0.3698], ["C", 0.1667, 0.1667, 0.3698], ["C", 0.3333, 0.5, 0.3698], ["C", 0.5, 0.8333, 0.3698], ["C", 0.5, 0.3333, 0.3698], ["C", 0.6667, 0.6667, 0.3698], ["C", 0.8333, 0.0, 0.3698], ["C", 0.6667, 0.1667, 0.3698], ["C", 0.8333, 0.5, 0.3698], ["C", 0.0, 0.8333, 0.3698], ["C", 0.0, 0.3333, 0.3698], ["H", 0.1667, 0.6667, 0.3461], ["H", 0.3333, 0.0, 0.3461], ["H", 0.1667, 0.1667, 0.3461], ["H", 0.3333, 0.5, 0.3461], ["H", 0.5, 0.8333, 0.3461], ["H", 0.5, 0.3333, 0.3461], ["H", 0.6667, 0.6667, 0.3461], ["H", 0.8333, 0.0, 0.3461], ["H", 0.6667, 0.1667, 0.3461], ["H", 0.8333, 0.5, 0.3461], ["H", 0.0, 0.8333, 0.3461], ["H", 0.0, 0.3333, 0.3461], ["Si", 0.0027, 0.5032, 0.9999], ["Si", 0.1682, 0.8385, 0.9994], ["Si", 0.0081, 0.0081, 0.999], ["Si", 0.1715, 0.339, 0.9986], ["Si", 0.3321, 0.6722, 0.9998], ["Si", 0.3362, 0.1713, 0.0011], ["Si", 0.5032, 0.5097, 0.9987], ["Si", 0.6694, 0.8377, 0.0002], ["Si", 0.4999, 0.0037, 0.999], ["Si", 0.6685, 0.3361, 0.9993], ["Si", 0.8372, 0.6739, 0.9992], ["Si", 0.8344, 0.1674, 0.0007], ["C", 0.1663, 0.6703, 0.014], ["C", 0.3353, 0.0037, 0.014], ["C", 0.1704, 0.1726, 0.014], ["C", 0.3357, 0.5059, 0.0132], ["C", 0.5016, 0.8379, 0.0133], ["C", 0.5038, 0.3405, 0.0129], ["C", 0.6693, 0.6715, 0.0139], ["C", 0.8375, 0.0026, 0.0137], ["C", 0.6676, 0.1696, 0.0135], ["C", 0.8347, 0.5031, 0.013], ["C", 0.0028, 0.8395, 0.0134], ["C", 0.0022, 0.3357, 0.0133], ["Si", 0.1665, 0.6672, 0.0556], ["Si", 0.3335, 0.0002, 0.0556], ["Si", 0.167, 0.1675, 0.0556], ["Si", 0.3338, 0.5009, 0.0553], ["Si", 0.5001, 0.8341, 0.0554], ["Si", 0.501, 0.3351, 0.0554], ["Si", 0.6669, 0.6673, 0.0555], ["Si", 0.8343, 0.0001, 0.0556], ["Si", 0.6665, 0.1672, 0.0556], ["Si", 0.8334, 0.5004, 0.0553], ["Si", 0.0005, 0.8346, 0.0553], ["Si", 0.0007, 0.3338, 0.0554], ["C", 0.1667, 0.5, 0.0696], ["C", 0.3333, 0.8333, 0.0696], ["C", 0.1667, 1.0, 0.0696], ["C", 0.3333, 0.3333, 0.0696], ["C", 0.5, 0.6667, 0.0696], ["C", 0.5, 0.1667, 0.0696], ["C", 0.6667, 0.5, 0.0696], ["C", 0.8333, 0.8333, 0.0696], ["C", 0.6667, 1.0, 0.0696], ["C", 0.8333, 0.3333, 0.0696], ["C", 0.0, 0.6667, 0.0696], ["C", 0.0, 0.1667, 0.0696], ["Si", 0.1667, 0.5, 0.1115], ["Si", 0.3333, 0.8333, 0.1115], ["Si", 0.1667, 1.0, 0.1115], ["Si", 0.3333, 0.3333, 0.1115], ["Si", 0.5, 0.6667, 0.1115], ["Si", 0.5, 0.1667, 0.1115], ["Si", 0.6667, 0.5, 0.1115], ["Si", 0.8333, 0.8333, 0.1115], ["Si", 0.6667, 1.0, 0.1115], ["Si", 0.8333, 0.3333, 0.1115], ["Si", 0.0, 0.6667, 0.1115], ["Si", 0.0, 0.1667, 0.1115], ["C", 0.1667, 0.6667, 0.1255], ["C", 0.3333, 0.0, 0.1255], ["C", 0.1667, 0.1667, 0.1255], ["C", 0.3333, 0.5, 0.1255], ["C", 0.5, 0.8333, 0.1255], ["C", 0.5, 0.3333, 0.1255], ["C", 0.6667, 0.6667, 0.1255], ["C", 0.8333, 0.0, 0.1255], ["C", 0.6667, 0.1667, 0.1255], ["C", 0.8333, 0.5, 0.1255], ["C", 0.0, 0.8333, 0.1255], ["C", 0.0, 0.3333, 0.1255], ["Si", 0.1667, 0.6667, 0.1673], ["Si", 0.3333, 0.0, 0.1673], ["Si", 0.1667, 0.1667, 0.1673], ["Si", 0.3333, 0.5, 0.1673], ["Si", 0.5, 0.8333, 0.1673], ["Si", 0.5, 0.3333, 0.1673], ["Si", 0.6667, 0.6667, 0.1673], ["Si", 0.8333, 0.0, 0.1673], ["Si", 0.6667, 0.1667, 0.1673], ["Si", 0.8333, 0.5, 0.1673], ["Si", 0.0, 0.8333, 0.1673], ["Si", 0.0, 0.3333, 0.1673], ["C", 1.0, 0.5, 0.1811], ["C", 0.1667, 0.8333, 0.1811], ["C", 0.0, 0.0, 0.1811], ["C", 0.1667, 0.3333, 0.1811], ["C", 0.3333, 0.6667, 0.1811], ["C", 0.3333, 0.1667, 0.1811], ["C", 0.5, 0.5, 0.1811], ["C", 0.6667, 0.8333, 0.1811], ["C", 0.5, 1.0, 0.1811], ["C", 0.6667, 0.3333, 0.1811], ["C", 0.8333, 0.6667, 0.1811], ["C", 0.8333, 0.1667, 0.1811], ["Si", 1.0, 0.5, 0.223], ["Si", 0.1667, 0.8333, 0.223], ["Si", 0.0, 0.0, 0.223], ["Si", 0.1667, 0.3333, 0.223], ["Si", 0.3333, 0.6667, 0.223], ["Si", 0.3333, 0.1667, 0.223], ["Si", 0.5, 0.5, 0.223], ["Si", 0.6667, 0.8333, 0.223], ["Si", 0.5, 1.0, 0.223], ["Si", 0.6667, 0.3333, 0.223], ["Si", 0.8333, 0.6667, 0.223], ["Si", 0.8333, 0.1667, 0.223], ["C", 0.1667, 0.6667, 0.237], ["C", 0.3333, 0.0, 0.237], ["C", 0.1667, 0.1667, 0.237], ["C", 0.3333, 0.5, 0.237], ["C", 0.5, 0.8333, 0.237], ["C", 0.5, 0.3333, 0.237], ["C", 0.6667, 0.6667, 0.237], ["C", 0.8333, 0.0, 0.237], ["C", 0.6667, 0.1667, 0.237], ["C", 0.8333, 0.5, 0.237], ["C", 0.0, 0.8333, 0.237], ["C", 0.0, 0.3333, 0.237], ["H", 0.1667, 0.6667, 0.2607], ["H", 0.3333, 0.0, 0.2607], ["H", 0.1667, 0.1667, 0.2607], ["H", 0.3333, 0.5, 0.2607], ["H", 0.5, 0.8333, 0.2607], ["H", 0.5, 0.3333, 0.2607], ["H", 0.6667, 0.6667, 0.2607], ["H", 0.8333, 0.0, 0.2607], ["H", 0.6667, 0.1667, 0.2607], ["H", 0.8333, 0.5, 0.2607], ["H", 0.0, 0.8333, 0.2607], ["H", 0.0, 0.3333, 0.2607], ["O", 0.8417, 0.0762, 0.8579], ["Dy", 0.462, 0.3233, 0.6719], ["O", 0.8544, 0.6845, 0.7071], ["O", 0.0221, 0.0272, 0.9623], ["O", 0.6435, 0.0727, 0.7194], ["O", 0.213, 0.2413, 0.8732], ["Dy", 0.3855, 0.9451, 0.8112], ["Dy", 0.0714, 0.9697, 0.7387], ["O", 0.4968, 0.0015, 0.6443], ["O", 0.072, 0.4664, 0.8569], ["O", 0.8347, 0.6705, 0.6439], ["O", 0.8742, 0.5133, 0.9098], ["O", 0.1265, 0.7331, 0.8793], ["O", 0.9086, 0.5266, 0.8114], ["O", 0.179, 0.8749, 0.7103], ["O", 0.9686, 0.9577, 0.792], ["O", 0.7082, 0.634, 0.7831], ["Dy", 0.2085, 0.208, 0.9317], ["O", 0.6432, 0.4278, 0.8477], ["Dy", 0.6583, 0.5458, 0.7326], ["O", 0.182, 0.3396, 0.9627], ["Dy", 0.8169, 0.0363, 0.8086], ["O", 0.655, 0.889, 0.9001], ["O", 0.9864, 0.0094, 0.6435], ["O", 0.2783, 0.1046, 0.7599], ["O", 0.6837, 0.8229, 0.8301], ["O", 0.4953, 0.0141, 0.9626], ["Dy", 0.6792, 0.3521, 0.8068], ["O", 0.9772, 0.2299, 0.9094], ["O", 0.8355, 0.6758, 0.9634], ["O", 0.9953, 0.4961, 0.6433], ["Zr", 0.9063, 0.7459, 0.7995], ["Dy", 0.6289, 0.0488, 0.8708], ["O", 0.3415, 0.1749, 0.9646], ["O", 0.4149, 0.8897, 0.8572], ["Zr", 0.0386, 0.2583, 0.8662], ["O", 0.1929, 0.3503, 0.6427], ["Dy", 0.6691, 0.1731, 0.6752], ["O", 0.9495, 0.0427, 0.7048], ["O", 0.514, 0.5315, 0.9621], ["O", 0.9019, 0.3, 0.6958], ["Dy", 0.4643, 0.4204, 0.8719], ["Dy", 0.4926, 0.6958, 0.9337], ["O", 0.0944, 0.2112, 0.7536], ["Dy", 0.0912, 0.4801, 0.8041], ["Dy", 0.4624, 0.6537, 0.6735], ["O", 0.9122, 0.7639, 0.8464], ["Dy", 0.481, 0.1416, 0.7391], ["O", 0.6424, 0.6303, 0.8951], ["O", 0.4285, 0.4594, 0.7082], ["O", 0.3347, 0.4116, 0.7923], ["O", 0.6585, 0.3825, 0.7008], ["Dy", 0.9079, 0.5624, 0.8636], ["O", 0.3264, 0.6802, 0.9635], ["O", 0.6408, 0.7697, 0.7077], ["Dy", 0.1925, 0.1721, 0.7978], ["O", 0.8281, 0.1571, 0.9643], ["Zr", 0.5658, 0.8641, 0.7366], ["O", 0.6447, 0.1846, 0.9067], ["O", 0.501, 0.508, 0.6434], ["Zr", 0.7643, 0.8204, 0.8717], ["Zr", 0.4695, 0.1433, 0.9335], ["O", 0.4505, 0.672, 0.7593], ["O", 0.3234, 0.1565, 0.6423], ["O", 0.6665, 0.3301, 0.9616], ["O", 0.6658, 0.3413, 0.6439], ["O", 0.4189, 0.9244, 0.762], ["O", 0.1244, 0.5085, 0.7558], ["Dy", 0.2819, 0.4352, 0.7467], ["O", 0.0048, 0.5001, 0.9632], ["O", 0.8162, 0.1561, 0.6419], ["O", 0.25, 0.0307, 0.8272], ["O", 0.6702, 0.8428, 0.9635], ["O", 0.3772, 0.7819, 0.7041], ["Dy", 0.4989, 0.6358, 0.805], ["O", 0.9489, 0.9379, 0.8952], ["Dy", 0.6879, 0.5205, 0.9338], ["Zr", 0.285, 0.6727, 0.8633], ["O", 0.2893, 0.0394, 0.9092], ["O", 0.6073, 0.3446, 0.7626], ["O", 0.2783, 0.6941, 0.8133], ["O", 0.6572, 0.8178, 0.6449], ["O", 0.4333, 0.1089, 0.6916], ["Dy", 0.862, 0.5247, 0.6747], ["O", 0.0487, 0.7755, 0.7676], ["O", 0.1683, 0.8377, 0.9636], ["O", 0.1649, 0.8356, 0.6435], ["O", 0.3051, 0.6449, 0.9057], ["Dy", 0.8544, 0.3222, 0.9333], ["O", 0.4639, 0.3326, 0.9152], ["O", 0.4028, 0.573, 0.8512], ["O", 0.7379, 0.9843, 0.7637], ["Dy", 0.8344, 0.8372, 0.6756], ["Dy", 0.8448, 0.9996, 0.9347], ["Dy", 0.2131, 0.7417, 0.7439], ["O", 0.6292, 0.1235, 0.8197], ["Dy", 0.888, 0.1724, 0.734], ["O", 0.3316, 0.6928, 0.6435], ["Zr", 0.3141, 0.9008, 0.6748], ["Dy", 0.0085, 0.2099, 0.6667], ["O", 0.0315, 0.2476, 0.8174], ["Dy", 0.1459, 0.9489, 0.8718], ["Dy", 0.144, 0.6818, 0.9334]]}, "structure_after_r2scan": {"lattice_angstrom": [[9.228, 5.328, 0.0], [-9.228, 5.328, 0.0], [0.0, 0.0, 45.164]], "sites_fractional": [["Si", 0.0002, 0.4972, 0.6077], ["Si", 0.1647, 0.832, 0.6071], ["Si", 0.9965, 0.9987, 0.6068], ["Si", 0.1731, 0.3384, 0.6072], ["Si", 0.3309, 0.672, 0.6078], ["Si", 0.3273, 0.1615, 0.6068], ["Si", 0.5006, 0.4984, 0.6068], ["Si", 0.6619, 0.8278, 0.6081], ["Si", 0.4992, 0.9989, 0.6072], ["Si", 0.6662, 0.3324, 0.6069], ["Si", 0.833, 0.6648, 0.6068], ["Si", 0.8303, 0.1628, 0.6059], ["C", 0.1641, 0.6655, 0.5932], ["C", 0.3322, 0.9974, 0.5931], ["C", 0.164, 0.1663, 0.593], ["C", 0.3364, 0.5056, 0.5936], ["C", 0.4997, 0.8335, 0.5934], ["C", 0.4979, 0.3305, 0.5934], ["C", 0.6666, 0.665, 0.5932], ["C", 0.8285, 0.9953, 0.5931], ["C", 0.665, 0.1658, 0.5932], ["C", 0.8331, 0.4985, 0.5933], ["C", 0.9991, 0.8329, 0.5935], ["C", 0.0005, 0.331, 0.5935], ["Si", 0.1663, 0.6664, 0.5513], ["Si", 0.3331, 0.9993, 0.5513], ["Si", 0.1658, 0.1665, 0.5513], ["Si", 0.3339, 0.5014, 0.5514], ["Si", 0.5, 0.8333, 0.5514], ["Si", 0.4997, 0.3328, 0.5513], ["Si", 0.6666, 0.6665, 0.5513], ["Si", 0.8321, 0.9987, 0.5512], ["Si", 0.666, 0.1664, 0.5511], ["Si", 0.8332, 0.4997, 0.5513], ["Si", 1.0, 0.8333, 0.5513], ["Si", 0.0003, 0.3329, 0.5514], ["C", 0.1667, 0.5, 0.5372], ["C", 0.3333, 0.8333, 0.5372], ["C", 0.1667, 1.0, 0.5372], ["C", 0.3333, 0.3333, 0.5372], ["C", 0.5, 0.6667, 0.5372], ["C", 0.5, 0.1667, 0.5372], ["C", 0.6667, 0.5, 0.5372], ["C", 0.8333, 0.8333, 0.5372], ["C", 0.6667, 1.0, 0.5372], ["C", 0.8333, 0.3333, 0.5372], ["C", 0.0, 0.6667, 0.5372], ["C", 0.0, 0.1667, 0.5372], ["Si", 0.1667, 0.5, 0.4953], ["Si", 0.3333, 0.8333, 0.4953], ["Si", 0.1667, 1.0, 0.4953], ["Si", 0.3333, 0.3333, 0.4953], ["Si", 0.5, 0.6667, 0.4953], ["Si", 0.5, 0.1667, 0.4953], ["Si", 0.6667, 0.5, 0.4953], ["Si", 0.8333, 0.8333, 0.4953], ["Si", 0.6667, 1.0, 0.4953], ["Si", 0.8333, 0.3333, 0.4953], ["Si", 0.0, 0.6667, 0.4953], ["Si", 0.0, 0.1667, 0.4953], ["C", 0.1667, 0.6667, 0.4813], ["C", 0.3333, 0.0, 0.4813], ["C", 0.1667, 0.1667, 0.4813], ["C", 0.3333, 0.5, 0.4813], ["C", 0.5, 0.8333, 0.4813], ["C", 0.5, 0.3333, 0.4813], ["C", 0.6667, 0.6667, 0.4813], ["C", 0.8333, 0.0, 0.4813], ["C", 0.6667, 0.1667, 0.4813], ["C", 0.8333, 0.5, 0.4813], ["C", 0.0, 0.8333, 0.4813], ["C", 0.0, 0.3333, 0.4813], ["Si", 0.1667, 0.6667, 0.4395], ["Si", 0.3333, 0.0, 0.4395], ["Si", 0.1667, 0.1667, 0.4395], ["Si", 0.3333, 0.5, 0.4395], ["Si", 0.5, 0.8333, 0.4395], ["Si", 0.5, 0.3333, 0.4395], ["Si", 0.6667, 0.6667, 0.4395], ["Si", 0.8333, 0.0, 0.4395], ["Si", 0.6667, 0.1667, 0.4395], ["Si", 0.8333, 0.5, 0.4395], ["Si", 0.0, 0.8333, 0.4395], ["Si", 0.0, 0.3333, 0.4395], ["C", 1.0, 0.5, 0.4257], ["C", 0.1667, 0.8333, 0.4257], ["C", 0.0, 0.0, 0.4257], ["C", 0.1667, 0.3333, 0.4257], ["C", 0.3333, 0.6667, 0.4257], ["C", 0.3333, 0.1667, 0.4257], ["C", 0.5, 0.5, 0.4257], ["C", 0.6667, 0.8333, 0.4257], ["C", 0.5, 1.0, 0.4257], ["C", 0.6667, 0.3333, 0.4257], ["C", 0.8333, 0.6667, 0.4257], ["C", 0.8333, 0.1667, 0.4257], ["Si", 1.0, 0.5, 0.3838], ["Si", 0.1667, 0.8333, 0.3838], ["Si", 0.0, 0.0, 0.3838], ["Si", 0.1667, 0.3333, 0.3838], ["Si", 0.3333, 0.6667, 0.3838], ["Si", 0.3333, 0.1667, 0.3838], ["Si", 0.5, 0.5, 0.3838], ["Si", 0.6667, 0.8333, 0.3838], ["Si", 0.5, 1.0, 0.3838], ["Si", 0.6667, 0.3333, 0.3838], ["Si", 0.8333, 0.6667, 0.3838], ["Si", 0.8333, 0.1667, 0.3838], ["C", 0.1667, 0.6667, 0.3698], ["C", 0.3333, 0.0, 0.3698], ["C", 0.1667, 0.1667, 0.3698], ["C", 0.3333, 0.5, 0.3698], ["C", 0.5, 0.8333, 0.3698], ["C", 0.5, 0.3333, 0.3698], ["C", 0.6667, 0.6667, 0.3698], ["C", 0.8333, 0.0, 0.3698], ["C", 0.6667, 0.1667, 0.3698], ["C", 0.8333, 0.5, 0.3698], ["C", 0.0, 0.8333, 0.3698], ["C", 0.0, 0.3333, 0.3698], ["H", 0.1667, 0.6667, 0.3461], ["H", 0.3333, 0.0, 0.3461], ["H", 0.1667, 0.1667, 0.3461], ["H", 0.3333, 0.5, 0.3461], ["H", 0.5, 0.8333, 0.3461], ["H", 0.5, 0.3333, 0.3461], ["H", 0.6667, 0.6667, 0.3461], ["H", 0.8333, 0.0, 0.3461], ["H", 0.6667, 0.1667, 0.3461], ["H", 0.8333, 0.5, 0.3461], ["H", 0.0, 0.8333, 0.3461], ["H", 0.0, 0.3333, 0.3461], ["Si", 0.0013, 0.4995, 0.9995], ["Si", 0.1671, 0.8344, 0.9996], ["Si", 0.006, 0.0033, 0.9992], ["Si", 0.17, 0.335, 0.9986], ["Si", 0.3323, 0.6689, 0.0001], ["Si", 0.335, 0.1661, 0.0013], ["Si", 0.5017, 0.5046, 0.9991], ["Si", 0.6671, 0.8332, 0.0006], ["Si", 0.4992, 0.9997, 0.9998], ["Si", 0.6677, 0.3315, 0.9995], ["Si", 0.8348, 0.6694, 0.9989], ["Si", 0.833, 0.163, 0.0008], ["C", 0.1657, 0.6665, 0.0138], ["C", 0.334, 0.9997, 0.0143], ["C", 0.1694, 0.1689, 0.0138], ["C", 0.3344, 0.5021, 0.0132], ["C", 0.5006, 0.8343, 0.0137], ["C", 0.5026, 0.3361, 0.0129], ["C", 0.6679, 0.6676, 0.0139], ["C", 0.836, 0.9988, 0.0137], ["C", 0.6671, 0.1661, 0.0137], ["C", 0.8339, 0.5, 0.0127], ["C", 0.0011, 0.8351, 0.0132], ["C", 0.0011, 0.3325, 0.013], ["Si", 0.1662, 0.6664, 0.0556], ["Si", 0.3332, 0.9995, 0.0558], ["Si", 0.1668, 0.1669, 0.0556], ["Si", 0.3335, 0.5002, 0.0553], ["Si", 0.4999, 0.8335, 0.0556], ["Si", 0.5008, 0.3343, 0.0554], ["Si", 0.6668, 0.6668, 0.0556], ["Si", 0.834, 0.9994, 0.0557], ["Si", 0.6665, 0.1667, 0.0557], ["Si", 0.8333, 0.4999, 0.0552], ["Si", 0.0, 0.8337, 0.0553], ["Si", 0.0005, 0.3333, 0.0553], ["C", 0.1667, 0.5, 0.0696], ["C", 0.3333, 0.8333, 0.0696], ["C", 0.1667, 1.0, 0.0696], ["C", 0.3333, 0.3333, 0.0696], ["C", 0.5, 0.6667, 0.0696], ["C", 0.5, 0.1667, 0.0696], ["C", 0.6667, 0.5, 0.0696], ["C", 0.8333, 0.8333, 0.0696], ["C", 0.6667, 1.0, 0.0696], ["C", 0.8333, 0.3333, 0.0696], ["C", 0.0, 0.6667, 0.0696], ["C", 0.0, 0.1667, 0.0696], ["Si", 0.1667, 0.5, 0.1115], ["Si", 0.3333, 0.8333, 0.1115], ["Si", 0.1667, 1.0, 0.1115], ["Si", 0.3333, 0.3333, 0.1115], ["Si", 0.5, 0.6667, 0.1115], ["Si", 0.5, 0.1667, 0.1115], ["Si", 0.6667, 0.5, 0.1115], ["Si", 0.8333, 0.8333, 0.1115], ["Si", 0.6667, 1.0, 0.1115], ["Si", 0.8333, 0.3333, 0.1115], ["Si", 0.0, 0.6667, 0.1115], ["Si", 0.0, 0.1667, 0.1115], ["C", 0.1667, 0.6667, 0.1255], ["C", 0.3333, 0.0, 0.1255], ["C", 0.1667, 0.1667, 0.1255], ["C", 0.3333, 0.5, 0.1255], ["C", 0.5, 0.8333, 0.1255], ["C", 0.5, 0.3333, 0.1255], ["C", 0.6667, 0.6667, 0.1255], ["C", 0.8333, 0.0, 0.1255], ["C", 0.6667, 0.1667, 0.1255], ["C", 0.8333, 0.5, 0.1255], ["C", 0.0, 0.8333, 0.1255], ["C", 0.0, 0.3333, 0.1255], ["Si", 0.1667, 0.6667, 0.1673], ["Si", 0.3333, 0.0, 0.1673], ["Si", 0.1667, 0.1667, 0.1673], ["Si", 0.3333, 0.5, 0.1673], ["Si", 0.5, 0.8333, 0.1673], ["Si", 0.5, 0.3333, 0.1673], ["Si", 0.6667, 0.6667, 0.1673], ["Si", 0.8333, 0.0, 0.1673], ["Si", 0.6667, 0.1667, 0.1673], ["Si", 0.8333, 0.5, 0.1673], ["Si", 0.0, 0.8333, 0.1673], ["Si", 0.0, 0.3333, 0.1673], ["C", 1.0, 0.5, 0.1811], ["C", 0.1667, 0.8333, 0.1811], ["C", 0.0, 0.0, 0.1811], ["C", 0.1667, 0.3333, 0.1811], ["C", 0.3333, 0.6667, 0.1811], ["C", 0.3333, 0.1667, 0.1811], ["C", 0.5, 0.5, 0.1811], ["C", 0.6667, 0.8333, 0.1811], ["C", 0.5, 1.0, 0.1811], ["C", 0.6667, 0.3333, 0.1811], ["C", 0.8333, 0.6667, 0.1811], ["C", 0.8333, 0.1667, 0.1811], ["Si", 1.0, 0.5, 0.223], ["Si", 0.1667, 0.8333, 0.223], ["Si", 0.0, 0.0, 0.223], ["Si", 0.1667, 0.3333, 0.223], ["Si", 0.3333, 0.6667, 0.223], ["Si", 0.3333, 0.1667, 0.223], ["Si", 0.5, 0.5, 0.223], ["Si", 0.6667, 0.8333, 0.223], ["Si", 0.5, 1.0, 0.223], ["Si", 0.6667, 0.3333, 0.223], ["Si", 0.8333, 0.6667, 0.223], ["Si", 0.8333, 0.1667, 0.223], ["C", 0.1667, 0.6667, 0.237], ["C", 0.3333, 0.0, 0.237], ["C", 0.1667, 0.1667, 0.237], ["C", 0.3333, 0.5, 0.237], ["C", 0.5, 0.8333, 0.237], ["C", 0.5, 0.3333, 0.237], ["C", 0.6667, 0.6667, 0.237], ["C", 0.8333, 0.0, 0.237], ["C", 0.6667, 0.1667, 0.237], ["C", 0.8333, 0.5, 0.237], ["C", 0.0, 0.8333, 0.237], ["C", 0.0, 0.3333, 0.237], ["H", 0.1667, 0.6667, 0.2607], ["H", 0.3333, 0.0, 0.2607], ["H", 0.1667, 0.1667, 0.2607], ["H", 0.3333, 0.5, 0.2607], ["H", 0.5, 0.8333, 0.2607], ["H", 0.5, 0.3333, 0.2607], ["H", 0.6667, 0.6667, 0.2607], ["H", 0.8333, 0.0, 0.2607], ["H", 0.6667, 0.1667, 0.2607], ["H", 0.8333, 0.5, 0.2607], ["H", 0.0, 0.8333, 0.2607], ["H", 0.0, 0.3333, 0.2607], ["O", 0.8302, 0.0405, 0.8571], ["Dy", 0.4677, 0.3068, 0.6715], ["O", 0.8617, 0.6814, 0.7084], ["O", 0.0182, 0.0197, 0.9624], ["O", 0.6379, 0.0345, 0.7186], ["O", 0.1997, 0.2129, 0.8776], ["Dy", 0.369, 0.9162, 0.8117], ["Dy", 0.0574, 0.916, 0.7366], ["O", 0.4997, 0.9982, 0.6442], ["O", 0.0583, 0.4326, 0.8582], ["O", 0.8342, 0.6641, 0.6436], ["O", 0.8505, 0.4894, 0.908], ["O", 0.1281, 0.7134, 0.8818], ["O", 0.8892, 0.4859, 0.8136], ["O", 0.1825, 0.8423, 0.7097], ["O", 0.9621, 0.9158, 0.7914], ["O", 0.7169, 0.5891, 0.7822], ["Dy", 0.2033, 0.1942, 0.9334], ["O", 0.581, 0.4244, 0.837], ["Dy", 0.655, 0.5222, 0.7316], ["O", 0.1783, 0.3331, 0.9625], ["Dy", 0.8178, 0.9926, 0.8081], ["O", 0.6502, 0.8691, 0.9004], ["O", 0.9811, 0.9966, 0.6432], ["O", 0.2642, 0.0411, 0.7618], ["O", 0.6825, 0.7823, 0.8299], ["O", 0.4951, 0.0059, 0.9634], ["Dy", 0.6561, 0.3287, 0.805], ["O", 0.9573, 0.2056, 0.9085], ["O", 0.8281, 0.6672, 0.963], ["O", 0.9989, 0.4928, 0.6435], ["Zr", 0.9096, 0.7075, 0.8002], ["Dy", 0.6236, 0.0295, 0.8702], ["O", 0.3387, 0.1633, 0.9648], ["O", 0.4193, 0.8581, 0.8556], ["Zr", 0.0266, 0.2261, 0.8662], ["O", 0.1907, 0.3522, 0.6434], ["Dy", 0.6766, 0.1648, 0.6765], ["O", 0.95, 0.0146, 0.7047], ["O", 0.5095, 0.5202, 0.9624], ["O", 0.9042, 0.2708, 0.6977], ["Dy", 0.441, 0.401, 0.8729], ["Dy", 0.4917, 0.6815, 0.9339], ["O", 0.0962, 0.1766, 0.7533], ["Dy", 0.0748, 0.4487, 0.8053], ["Dy", 0.4552, 0.6298, 0.6728], ["O", 0.9143, 0.7381, 0.8475], ["Dy", 0.4678, 0.0936, 0.7391], ["O", 0.6235, 0.6077, 0.8953], ["O", 0.4256, 0.431, 0.708], ["O", 0.3435, 0.3619, 0.7898], ["O", 0.6721, 0.374, 0.6998], ["Dy", 0.9244, 0.5476, 0.8645], ["O", 0.3292, 0.6763, 0.9636], ["O", 0.6335, 0.7359, 0.7071], ["Dy", 0.1858, 0.1324, 0.796], ["O", 0.8261, 0.1491, 0.9645], ["Zr", 0.5609, 0.8265, 0.7376], ["O", 0.6413, 0.1649, 0.9068], ["O", 0.5031, 0.4945, 0.6435], ["Zr", 0.7583, 0.7968, 0.8725], ["Zr", 0.4675, 0.129, 0.9336], ["O", 0.4686, 0.6325, 0.7618], ["O", 0.317, 0.1533, 0.6424], ["O", 0.6657, 0.3213, 0.9618], ["O", 0.6683, 0.3329, 0.644], ["O", 0.415, 0.8796, 0.7633], ["O", 0.1305, 0.48, 0.7582], ["Dy", 0.2831, 0.4034, 0.7473], ["O", 0.0029, 0.4957, 0.9626], ["O", 0.8227, 0.1534, 0.6424], ["O", 0.2394, 0.0042, 0.8295], ["O", 0.6644, 0.8341, 0.9638], ["O", 0.3736, 0.7458, 0.7056], ["Dy", 0.5176, 0.5719, 0.8064], ["O", 0.9414, 0.9144, 0.8961], ["Dy", 0.6794, 0.505, 0.9341], ["Zr", 0.2786, 0.6475, 0.8627], ["O", 0.2932, 0.0095, 0.9092], ["O", 0.592, 0.3029, 0.76], ["O", 0.2194, 0.672, 0.8175], ["O", 0.6494, 0.8064, 0.645], ["O", 0.4338, 0.0877, 0.6918], ["Dy", 0.8667, 0.5245, 0.6736], ["O", 0.0406, 0.7309, 0.767], ["O", 0.1678, 0.8319, 0.9638], ["O", 0.1685, 0.8326, 0.6438], ["O", 0.3028, 0.617, 0.9053], ["Dy", 0.8513, 0.3117, 0.9332], ["O", 0.4573, 0.3125, 0.9156], ["O", 0.3739, 0.536, 0.8468], ["O", 0.7339, 0.9535, 0.764], ["Dy", 0.8262, 0.8228, 0.6747], ["Dy", 0.8374, 0.9869, 0.935], ["Dy", 0.2108, 0.7074, 0.7437], ["O", 0.6065, 0.1082, 0.8218], ["Dy", 0.8872, 0.1351, 0.734], ["O", 0.3337, 0.6952, 0.6444], ["Zr", 0.3193, 0.8742, 0.6731], ["Dy", 0.0131, 0.1937, 0.6668], ["O", 0.027, 0.2135, 0.8178], ["Dy", 0.1393, 0.9276, 0.8736], ["Dy", 0.156, 0.6778, 0.9346]]}, "definitions": "The barrier for holes is the channel's valence edge less the insulator's, and that for electrons is the insulator's conduction edge less the channel's. By our own rule, the glass's valence edge passes over one filled level for every 20 anions, which in oxides usually puts it 0.2 to 0.7 eV under the highest, and with nitrogen can put it further. Its conduction edge passes over up to as many empty levels that are spread over fewer than ten atoms.", "notes_on_the_results": {"caveats": ["Half or more of this design's stacks partly crystallised, so its mean barriers aren't those of a wholly amorphous insulator."]}, "run_times": ["r²SCAN and HSE06 on the channel's crystal in our DFT code (8 atoms): 8 s on 16 vCPUs (Intel Xeon).", "melt, quench and vibrations of the glass with PET-MAD, 6 runs (104 atoms): 1,072 to 2,290 s each on 4 vCPUs (AMD EPYC, Intel Xeon).", "r²SCAN relaxation of the glass in our DFT code, 6 runs (104 atoms): 164 to 837 s each on 16 vCPUs (Intel Xeon).", "levels of the glass in our DFT code, once with HSE06 and twice with dielectric-dependent PBE0, 6 runs (104 atoms): 377 to 529 s each on 16 vCPUs (Intel Xeon).", "melt and quench of the insulator on the channel with PET-MAD, 10 runs (271 atoms): 1,021 to 1,527 s each on 16 vCPUs (AMD EPYC, Intel Xeon).", "r²SCAN relaxation of the stack in our DFT code, 10 runs (367 atoms): 317 to 722 s each on 16 vCPUs (Intel Xeon)."]}